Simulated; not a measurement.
{"series": "Adsorption of the hydrides of Si, P, S and Cl on bare α-Al₂O₃(0001), beyond DFT", "what_changes": "the element", "about": "These values are gathered from the members' own records, and the series may have further members that aren't given here. A pair of members is compared in the methods that have both. The methods disagree on it if two put it in opposite orders, each by more than any stated margin, and it's otherwise too close to tell if one is within that margin. Signs are counted likewise. A percentage is null where the mean size is within the margin. Agreement between methods doesn't show that they're right.", "quantities": [{"quantity": "adsorption energy, in eV", "methods_and_checks": ["Plane-wave PAW DFT, with one adsorbate in a periodic slab's cell. A learned potential proposed the poses, r²SCAN+rVV10 relaxed the best, and the other functionals took its lowest structure, which they relaxed again on metals and left as it was elsewhere, so another form may be lower in them. Each value is for the lowest structure found in which the adsorbate stays whole, counted from the clean slab and the free adsorbate, and is negative for binding. A member that reacted in every start, or in effect in its lowest structure, is missing. Reactions weren't searched for and no barrier was calculated, so a member with no remark on a lower product may be only metastable too. Members can also differ in their cell, as each one's coverage shows, and unlike surfaces in their slab's thickness and in how fully they're ended. The methods beyond DFT are single points on r²SCAN+rVV10's structures. The RPA takes the whole slab and PBEsol's orbitals, and rSE adds renormalised single excitations. A CCSD(T)-corrected value is RPA+rSE's on the slab, or failing that r²SCAN+rVV10's, plus CCSD(T)'s difference from it on a capped cluster."], "members": [{"member": "SiH4", "note": "0.7 per nm²; H partly bonded to the surface's Al at 1.88 Å; the search also met a lower product of a reaction, at -1.11 eV in r²SCAN+rVV10; in r²SCAN+rVV10 its class is unchecked against measurements; in RPA+rSE its class is unchecked against measurements", "RPA+rSE": -0.52, "RPA": -0.38, "r²SCAN+rVV10": -0.54, "rev-vdW-DF2": -0.48, "RPBE-D3": -0.49, "HSE06-D3": -0.64, "ωB97M-V": -0.53}, {"member": "PH3", "note": "0.7 per nm²; P bonded to the surface's Al at 2.47 Å; in r²SCAN+rVV10 its class is unchecked against measurements; in RPA+rSE its class is unchecked against measurements", "RPA+rSE": -0.95, "RPA": -0.82, "r²SCAN+rVV10": -0.96, "rev-vdW-DF2": -0.87, "RPBE-D3": -0.86, "HSE06-D3": -1.07, "ωB97M-V": -0.89}, {"member": "H2S", "note": "0.7 per nm²; S bonded to the surface's Al at 2.44 Å, hydrogen-bonded; the search also met a lower product of a reaction, at -1.61 eV in r²SCAN+rVV10; in r²SCAN+rVV10 its class is unchecked against measurements; in RPA+rSE its class passed our check against measurements", "RPA+rSE": -0.96, "RPA": -0.82, "r²SCAN+rVV10": -1.02, "rev-vdW-DF2": -0.93, "RPBE-D3": -0.93, "HSE06-D3": -1.08, "ωB97M-V": -0.93}], "agreement": {"margin": 0.05, "all methods": {"on_each_member's_sign": {"agree": 3, "disagree": 0}, "on_each_pair's_order": {"agree": 2, "disagree": 0, "too_close_to_tell": 1}}, "RPA against RPA+rSE": {"on_each_member's_sign": {"agree": 3, "disagree": 0}, "on_each_pair's_order": {"agree": 2, "disagree": 0, "too_close_to_tell": 1}, "mean_difference": 0.137, "mean_absolute_difference_as_percent_of_the_mean_size": 16.9, "mean_absolute_difference_in_changes_between_members_as_percent_of_their_mean_size": 2.3}, "r²SCAN+rVV10 against RPA+rSE": {"on_each_member's_sign": {"agree": 3, "disagree": 0}, "on_each_pair's_order": {"agree": 2, "disagree": 0, "too_close_to_tell": 1}, "mean_difference": -0.03, "mean_absolute_difference_as_percent_of_the_mean_size": 3.7, "mean_absolute_difference_in_changes_between_members_as_percent_of_their_mean_size": 11.4}, "rev-vdW-DF2 against RPA+rSE": {"on_each_member's_sign": {"agree": 3, "disagree": 0}, "on_each_pair's_order": {"agree": 2, "disagree": 0, "too_close_to_tell": 1}, "mean_difference": 0.05, "mean_absolute_difference_as_percent_of_the_mean_size": 6.2, "mean_absolute_difference_in_changes_between_members_as_percent_of_their_mean_size": 11.4}, "RPBE-D3 against RPA+rSE": {"on_each_member's_sign": {"agree": 3, "disagree": 0}, "on_each_pair's_order": {"agree": 2, "disagree": 0, "too_close_to_tell": 1}, "mean_difference": 0.05, "mean_absolute_difference_as_percent_of_the_mean_size": 6.2, "mean_absolute_difference_in_changes_between_members_as_percent_of_their_mean_size": 13.6}, "HSE06-D3 against RPA+rSE": {"on_each_member's_sign": {"agree": 3, "disagree": 0}, "on_each_pair's_order": {"agree": 2, "disagree": 0, "too_close_to_tell": 1}, "mean_difference": -0.12, "mean_absolute_difference_as_percent_of_the_mean_size": 14.8, "mean_absolute_difference_in_changes_between_members_as_percent_of_their_mean_size": 0.0}, "ωB97M-V against RPA+rSE": {"on_each_member's_sign": {"agree": 3, "disagree": 0}, "on_each_pair's_order": {"agree": 2, "disagree": 0, "too_close_to_tell": 1}, "mean_difference": 0.0267, "mean_absolute_difference_as_percent_of_the_mean_size": 4.1, "mean_absolute_difference_in_changes_between_members_as_percent_of_their_mean_size": 15.9}}}]}